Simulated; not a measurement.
{"defect": "a vacancy of O", "passivant": "N", "place": "0.8 Å into the amorphous Al₂O₃ from interface 1, the Ga face, (0001), of GaN under Al₂O₃", "stack": "Al₂O₃ on GaN(0001)", "series": ["the passivants of one O vacancy (at O157, a vacancy of O) in a stack of Al₂O₃ on GaN(0001), by the passivant"], "model": "The clean cell has 285 atoms and is 11.5 × 11.5 Å in the plane. It repeats 13 Å of GaN and 11 Å of amorphous Al₂O₃, with no vacuum. The cell is a periodic stack of 13 Å of GaN(0001), at its own r²SCAN lattice in the plane, and 11 Å of amorphous Al₂O₃, of about 3.2 g/cm³. The channel's two faces have 14 Ga–O, 12 N–Al, 3 N–H and 1 Ga–H bonds. The film has just enough oxygen to close every shell. The learned potentials NEP89 and PET-MAD melted the film and cooled it over about 110 ps, with restraints that kept the faces' chosen bonds, the layers and a small dipole, and hindered its crystallising. It was chosen from several such quenches for a clean gap and a weak field in the channel, in r²SCAN. r²SCAN made and undid 24 defects in it, to let it settle, and relaxed its atoms and its period. A real interface has many local structures, and this is only one model. The disorder of so small a cell leaves a built-in field of about 0.9 V/nm in the film, in HSE06, which shifts its levels with depth. The Al₂O₃ has partly ordered, following the crystal, with its O in five planes, so it is no true glass, though its band edges are taken as the glass's.", "method": "Plane-wave PAW DFT in our DFT code, with waves that fade out about a cutoff of 510 eV and end at 561, the one k-point (¼, ¼, ¼) and 0.01 eV of Gaussian smearing. The meta-GGA r²SCAN and the screened hybrid HSE06 each relaxed all the atoms, at a fixed lattice. The learned potential PET-MAD, which knows no charge, relaxed 50 starts of the bare defect and 96 with the passivant, and proposed their forms. Rough neutral single points, and then the relaxed states' orbitals, suggested which charges could be stable with the Fermi level between about -0.5 and 4.8 eV on HSE06's scale below. No charge past ±4 was tried, nor past ±2 in a cell that differs from the clean one only by an O atom or an added H. This case is an exception, as its search went on to +5. r²SCAN relaxed the likeliest forms, and any that were built by rule, with the charge +2, +1 or 0 when bare and +5, +3, +2, +1, 0 or −1 with the passivant. In each charge that the bare defect or the passivated one held, it also relaxed any new form among the lowest two that another learned potential found from those forms and 32 or more distortions. For the bare and the passivated defect that search had two rounds, whose starts and forms are counted together, repeats included. The second had more and other distortions, and handed up to twice as many forms to r²SCAN. There were also starts with the guest bonded to nearby O atoms, as nitrite, sulfite or selenite, and with any H of its own as a proton beside it. HSE06 relaxed the lowest of them, and further starts. Each charge's lowest state was then solved again with a free spin and a search for lower electronic states. A charge counts only if it stays at the defect, and its periodic images are removed by this study's own solution of Komsa and Pasquarello's model for layered dielectrics. The single points are only of the charges that HSE06 holds. So small a cell can't show a shallow level. A layer's band edges are calculated apart, in the same functional on a k-mesh, and lined up by the potential at its inner atoms. They are the bulk material's, and lack a thin layer's confinement, though a monolayer's are those of the lone sheet. A crystal's have r²SCAN's shift from spin–orbit coupling, which nothing else has, and a glass's lie in the tails of its bands. No energy has vibrations or temperature.", "known_errors": "Against 10 measured activation energies of H₂'s reaction with dangling bonds and of the H's loss, with zero-point terms, HSE06 was 0.35 eV off on average (16% of their size). That missed our marks, but beat predicting no change between like cases. The others' mean misses were: HISS 0.36 eV (17%), r²SCAN 0.39 eV (18%). At the Si and Ge of a channel, its barriers counted from H₂ in the gas were on average 0.33 eV too low (21%), and its energies to free an H atom 0.48 eV too high (18%). Some of the measured barriers count from H₂ dissolved in the oxide, which could move that first error by 0.1 eV (6%) either way. Those are all in Si, SiGe, SiC or SiO₂, and no other material's, passivant's or step's energy was checked. r²SCAN's anharmonic X–H stretches were on average 2.6% from 12 measured ones, some of them on free surfaces. That failed our check, as it did no better between like cases than predicting no change. Against 10 measured levels of dangling bonds at Si and SiC under SiO₂, HSE06 was 0.58 eV off on average (28% of the gap). That failed our check, as it did no better between like cases than predicting no change. On Si its +1/0 levels were on average 0.31 eV too low (28%), and its 0/−1 levels 0.13 eV too high (12%). On SiC those of a C adatom over a second-layer C, which may not be the measured centre, were 2.01 eV too high (62%). On the hollow site, which was tried afterwards, its +1/0 level was 0.43 eV too low (13%), and its 0/−1 level 0.92 eV too high (28%). Against 46 measured levels of main-group defects in bulk crystals, placed in the middle of such stacks' channels, HSE06 gave a value for 43, and was 0.13 eV off on average (7% of the gap). That missed our marks, but beat predicting no change between like cases. Against 24 measured levels of transition metals placed likewise, HSE06 was 0.18 eV off on average (13% of the gap). That passed our check. Against 9 measured levels in insulators, which are less surely assigned, HSE06 gave a value for 7, and was 0.54 eV off on average (8% of the insulator's calculated gap), mostly too low. That missed our marks, but beat predicting no change between like cases. Against 36 measured valence offsets at insulators, HSE06 was 0.73 eV off on average (36% of their size), mostly too low. That missed our marks, but beat predicting no change between like cases. HSE06's isotropic hyperfine couplings were a median of 22% from 9 measured ones. That missed our marks, but beat predicting no change between like cases. This stack's HSE06 barrier for holes from GaN into amorphous Al₂O₃, at its (0001) face, is 0.65 eV (60%) under the median of 5 laboratories' measurements, which span 1.4 eV. This stack's HSE06 barrier for holes from GaN into amorphous Al₂O₃, at its (000-1) face, is 0.56 eV (28%) under one laboratory's measurement. This stack's HSE06 barrier for electrons from GaN into amorphous Al₂O₃, at its (0001) face, is 0.40 eV (18%) under one laboratory's measurement. A 4×4 k-mesh moved r²SCAN's formation energies of seven defects by up to 0.03 eV (about 1%) in a stack on Si that is 12 Å wide, and a Si vacancy's by 0.18 eV (about 5%) in one of 11 Å. The search for forms had one round unless the method says two, and it can miss a lower one, above all in a glass. After one round, a harder search put some charge over 0.1 eV lower in r²SCAN in 18 of 70 random defects, by 0.55 eV on average (19% of those formation energies) and up to 1.3. After two, a third round did so in 8 of 50 others, by 0.47 eV on average (23% of those formation energies) and up to 1.0. A state with fewer than two unpaired electrons had our DFT code's light search for lower electronic states, and its standard one lowered none of 180 such states. In 139 defects, VASP's r²SCAN levels on the same structures differed by 0.02 eV on average (0.8% of the first layer's HSE06 gap). In 73 cases drawn at random, a wider search from another seed found a passivated form over 0.1 eV lower in r²SCAN for 21, by up to 3.44 eV (74% of its binding energy). In 69 cases, VASP's r²SCAN binding energy on the same structures differed by 0.03 eV on average (0.5%).", "notes": ["In HSE06's charge +5 and +4 the passivated vacancy has moved or spread, by the test that the bare one has. Such a charge's energies and levels include that rearrangement.", "Bare: No vacancy was annealed. An ionic glass can close up around an ionised one, so charge +2 may reach lower forms, which would raise its levels. In two bulk cells of amorphous IGZO, anneals gained 0.5 to 0.9 eV, though much of that may have been the glass's own ageing.", "Bare: The defect may have further levels in its own layer's wider gap, since a charge whose orbital lies in the bands of GaN can't be kept on it here.", "With the passivant: In HSE06 these atoms have left their sites in the clean stack, by up to 1.8 Å: in charge +5 and +4, N286, O177, O206 and Al214; in charge +3 and +2, O206. The energies and levels of such a charge include that rearrangement.", "With the passivant: The defect may have further levels in its own layer's wider gap, since a charge whose orbital lies in the bands of GaN can't be kept on it here.", "With the passivant: A level within about 1 eV of an edge of amorphous Al₂O₃ may be that of a carrier which the glass traps by itself, beside the defect.", "With the passivant: In charge +5 it lies 2.3 Å into the amorphous Al₂O₃ from interface 1, the Ga face, (0001), of GaN under Al₂O₃.", "With the passivant: In charge +4 it lies 2.4 Å into the amorphous Al₂O₃ from interface 1, the Ga face, (0001), of GaN under Al₂O₃.", "With the passivant: At a level outside the gap of GaN, one of the two charges would in time give its carrier to those bands. It stays at the defect here, since this thin cell's gap is wider or its own atoms hold it."], "conventions": "Edges, levels and orbitals count from each functional's own valence edge of GaN, where that layer comes nearest to the bare defect. A built-in field makes that edge vary with depth, which moves any energy that changes the charge. A binding energy is what it takes to remove the passivant, and a reaction energy is negative where passivation gives energy off. An energy at an edge or at mid-gap has the Fermi level there in GaN, and each defect in its lowest held charge. Atoms keep their numbers in the clean stack, added ones follow those, and z runs across the layers. Each near atom is at its periodic image nearest the defect, so a bond may cross the cell's edge. An IAO charge is an atom's charge in our DFT code's intrinsic atomic orbitals.", "band_edges_eV": {"HSE06": {"GaN": {"valence": 0.0, "conduction": 3.21}, "amorphous Al₂O₃": {"valence": -0.51, "conduction": 4.93}}, "HISS": {"GaN": {"valence": 0.0, "conduction": 4.06}, "amorphous Al₂O₃": {"valence": -0.75, "conduction": 5.76}}, "TASK": {"GaN": {"valence": 0.0, "conduction": 3.11}, "amorphous Al₂O₃": {"valence": -0.36, "conduction": 5.76}}, "r²SCAN": {"GaN": {"valence": 0.0, "conduction": 2.36}, "amorphous Al₂O₃": {"valence": -0.24, "conduction": 4.14}}, "G₀W₀ from HSE06, in the bulk crystal, on HSE06's scale, with no like correction to the defect's levels": {"known_error": "G₀W₀'s edges aren't shown to be better than the hybrids'. It has no vertex terms or vibrations, its gap of Si is 1.41 eV, or 26% over the 1.12 measured at room temperature, and a start from r²SCAN made seven crystals' gaps 6 to 15% narrower.", "GaN": {"valence": -0.8, "conduction": 3.11}}}, "binding_energy_eV": {"against a free N atom": {"with both in charge +2": {"HSE06": 2.27, "HISS": 2.1, "r²SCAN": 2.27}, "with both in charge +1": {"HSE06": 4.24, "HISS": 4.03, "r²SCAN": 4.16}, "with both in charge 0": {"HSE06": 5.06, "HISS": 5.21, "r²SCAN": 5.22}, "at the valence edge": {"HSE06": 2.27, "r²SCAN": 2.54}, "at mid-gap": {"HSE06": 4.48, "HISS": 4.5, "r²SCAN": 5.07}, "at the conduction edge": {"HSE06": 6.97, "HISS": 7.41, "r²SCAN": 6.8}}}, "reaction_energy_at_mid-gap_eV": {"exchanging atoms with N₂ molecules": {"HSE06": 0.42, "HISS": 0.19, "r²SCAN": -0.28}, "from NH₃, giving off 3/2 H₂": {"HSE06": 1.54, "HISS": 1.42, "r²SCAN": 0.71}}, "effect on the gap of GaN": {"bare, it has a deep level in the gap; with the passivant, it has a deep level in the gap": ["HSE06", "HISS", "TASK", "r²SCAN"]}, "lowest_held_charges_as_the_Fermi_level_rises_through_that_gap": {"bare": {"HSE06": ["+2", "0"], "HISS": ["+2", "0"], "TASK": ["+2", "0"], "r²SCAN": ["+2", "0"]}, "passivated": {"HSE06": ["+2", "+1", "0", "−1"], "HISS": ["+5", "+3", "+2", "+1", "0", "−1"], "TASK": ["+1", "0", "−1"], "r²SCAN": ["+1", "0", "−1"]}}, "charge_transition_levels_eV": {"bare": {"+2/+1, which are never the lowest together in HSE06": {"HSE06": 2.27, "HISS": 2.66, "TASK": 1.9, "r²SCAN": 1.62}, "+2/0": {"HSE06": 2.05, "HISS": 2.47, "TASK": 1.64, "r²SCAN": 1.46}, "+1/0, which are never the lowest together in HSE06": {"HSE06": 1.82, "HISS": 2.29, "TASK": 1.38, "r²SCAN": 1.3}}, "passivated": {"+4/+3, which are never the lowest together in HSE06": {"HSE06": -0.52, "HISS": 0.01, "TASK": -2.56}, "+3/+2": {"HSE06": -0.04, "HISS": 0.38, "TASK": -0.43}, "+2/+1": {"HISS": 0.73, "TASK": -0.35, "r²SCAN": -0.27}, "+1/0": {"HSE06": 1.01, "HISS": 1.11, "TASK": 0.2, "r²SCAN": 0.23}, "0/−1": {"HSE06": 1.3, "HISS": 1.85, "TASK": 0.64, "r²SCAN": 0.78}}}, "agreement_of_the_functionals": {"spread_of_the_binding_energy_at_mid-gap": "0.59 eV, or 13% of HSE06's binding energy", "all_give_the_reaction_with_the_elements_one_sign": false}, "bare_at_mid-gap_in_HSE06": [{"charge": "+2", "net_spin_moment_mu_B": 0, "atoms": [{"atom": "Al214", "bonds_angstrom": {"O206": 1.761, "O177": 1.767, "O156": 1.781, "O161": 1.812}, "bond_angles_degrees": [89.7, 100.7, 103.4, 114.2, 121.6, 126.7], "iao_charge": 1.32, "iao_charge_in_the_clean_stack": 1.34}, {"atom": "Ga142", "bonds_angstrom": {"N129": 1.866, "N128": 1.869, "N124": 1.869}, "bond_angles_degrees": [115.3, 118.7, 119.7], "iao_charge": 0.95, "iao_charge_in_the_clean_stack": 0.93}, {"atom": "Al200", "bonds_angstrom": {"O278": 1.693, "O162": 1.742, "O161": 1.798, "O232": 1.841}, "bond_angles_degrees": [96.0, 96.1, 107.9, 111.3, 121.5, 126.3], "iao_charge": 1.34, "iao_charge_in_the_clean_stack": 1.29}, {"atom": "O161", "bonds_angstrom": {"Al200": 1.798, "Al214": 1.812, "Ga146": 2.047}, "bond_angles_degrees": [108.8, 118.2, 132.6], "iao_charge": -0.85, "iao_charge_in_the_clean_stack": -0.83}, {"atom": "Al211", "bonds_angstrom": {"O165": 1.712, "O164": 1.752, "O267": 1.776, "O232": 1.863}, "bond_angles_degrees": [94.4, 100.1, 103.4, 103.9, 112.9, 135.5], "iao_charge": 1.31, "iao_charge_in_the_clean_stack": 1.3}, {"atom": "O177", "bonds_angstrom": {"Al214": 1.767, "Al255": 1.867, "Al174": 2.076}, "bond_angles_degrees": [91.6, 131.1, 131.7], "iao_charge": -0.88, "iao_charge_in_the_clean_stack": -0.92}, {"atom": "Al228", "bonds_angstrom": {"O171": 1.747, "O158": 1.82, "O155": 1.898, "O162": 1.909, "O212": 2.102}, "iao_charge": 1.32, "iao_charge_in_the_clean_stack": 1.34}, {"atom": "O278", "bonds_angstrom": {"Al200": 1.693, "Al218": 1.712}, "bond_angles_degrees": [136.8], "iao_charge": -0.92, "iao_charge_in_the_clean_stack": -0.91}], "distances_across_the_defect_angstrom": {"Al214–Al200": 2.94, "Al214–Ga142": 3.56, "Ga142–Al200": 3.98}, "new_bonds_angstrom": {"O155–Al228": 1.9, "O161–Al214": 1.81, "Al174–O177": 2.08, "O181–Al209": 2.25, "O212–Al228": 2.1, "O217–Al276": 1.88}, "broken_bonds_angstrom": {"O161–Al211": 3.23, "O177–Al200": 2.98, "Al228–O278": 2.44}, "largest_move_of_a_host_atom_angstrom": {"within 5 Å": 1.15, "beyond": 0.44}, "included_correction_for_periodic_images_eV": 0.43}], "passivated_in_HSE06": [{"charge": "+5", "net_spin_moment_mu_B": 0, "atoms": [{"atom": "N286", "bonds_angstrom": {"O206": 1.224, "O177": 1.225, "Al214": 2.002}, "bond_angles_degrees": [105.3, 120.9, 133.6], "iao_charge": 0.36}, {"atom": "O161", "bonds_angstrom": {"Al214": 1.734, "Al200": 1.818, "Ga146": 2.009}, "bond_angles_degrees": [109.9, 111.5, 138.6], "iao_charge": -0.86, "iao_charge_in_the_clean_stack": -0.83}, {"atom": "Al211", "bonds_angstrom": {"O165": 1.71, "O164": 1.767, "O232": 1.777, "O267": 1.778}, "bond_angles_degrees": [89.7, 96.1, 99.4, 109.4, 114.5, 143.1], "iao_charge": 1.33, "iao_charge_in_the_clean_stack": 1.3}, {"atom": "Al174", "bonds_angstrom": {"O217": 1.773, "O169": 1.786, "O207": 1.808, "O205": 1.871, "O177": 1.986}, "iao_charge": 1.31, "iao_charge_in_the_clean_stack": 1.34}, {"atom": "O206", "bonds_angstrom": {"N286": 1.224, "Al276": 2.073}, "bond_angles_degrees": [124.9], "iao_charge": -0.28, "iao_charge_in_the_clean_stack": -0.89}, {"atom": "O177", "bonds_angstrom": {"N286": 1.225, "Al174": 1.986}, "bond_angles_degrees": [137.2], "iao_charge": -0.3, "iao_charge_in_the_clean_stack": -0.92}, {"atom": "Al200", "bonds_angstrom": {"O162": 1.709, "O232": 1.735, "O278": 1.751, "O161": 1.818}, "bond_angles_degrees": [94.1, 94.3, 110.9, 111.0, 120.7, 122.0], "iao_charge": 1.36, "iao_charge_in_the_clean_stack": 1.29}, {"atom": "Al214", "bonds_angstrom": {"O156": 1.727, "O161": 1.734, "O246": 1.741, "N286": 2.002}, "bond_angles_degrees": [97.6, 98.1, 103.5, 108.4, 113.7, 129.1], "iao_charge": 1.31, "iao_charge_in_the_clean_stack": 1.34}], "new_bonds_angstrom": {"O155–Al228": 1.79, "O161–Al214": 1.73, "Al174–O177": 1.99, "Al174–O205": 1.87, "O177–N286": 1.23, "O181–Al209": 2.2, "O206–N286": 1.22, "O212–Al228": 2.08, "Al214–O246": 1.74, "Al214–N286": 2.0, "O217–Al276": 1.9, "Al241–O270": 2.21, "Al255–O278": 1.88}, "broken_bonds_angstrom": {"O161–Al211": 2.82, "Al174–O206": 3.34, "O177–Al200": 3.9, "O177–Al214": 2.61, "O177–Al255": 3.04, "Al189–O246": 2.92, "Al195–O205": 2.89, "O206–Al214": 2.98, "Al220–O282": 2.72, "Al228–O278": 3.54, "O232–Al255": 2.62, "O237–Al240": 2.61, "O246–Al253": 2.64, "O267–Al275": 2.68}, "largest_move_of_a_host_atom_angstrom": {"within 5 Å": 1.61, "beyond": 0.77}, "localised_orbitals": [{"eV": 1.04, "spin": "both", "filling": 0.0, "share_on_the_near_atoms": 0.97, "largest_shares": {"N286": 0.44, "O206": 0.23, "O177": 0.22}}], "included_correction_for_periodic_images_eV": 2.42}, {"charge": "+4", "net_spin_moment_mu_B": 1, "atoms": [{"atom": "N286", "bonds_angstrom": {"O206": 1.304, "O177": 1.313, "Al214": 1.873}, "bond_angles_degrees": [106.1, 118.3, 135.4], "iao_charge": 0.11}, {"atom": "O161", "bonds_angstrom": {"Al214": 1.755, "Al200": 1.812, "Ga146": 1.982}, "bond_angles_degrees": [110.4, 112.5, 137.0], "iao_charge": -0.86, "iao_charge_in_the_clean_stack": -0.83}, {"atom": "Al211", "bonds_angstrom": {"O165": 1.711, "O164": 1.768, "O232": 1.77, "O267": 1.775}, "bond_angles_degrees": [89.7, 95.7, 100.2, 108.9, 113.4, 144.4], "iao_charge": 1.33, "iao_charge_in_the_clean_stack": 1.3}, {"atom": "Al174", "bonds_angstrom": {"O217": 1.779, "O169": 1.808, "O207": 1.819, "O177": 1.86, "O205": 1.933}, "iao_charge": 1.31, "iao_charge_in_the_clean_stack": 1.34}, {"atom": "O206", "bonds_angstrom": {"N286": 1.304, "Al276": 1.86}, "bond_angles_degrees": [121.5], "iao_charge": -0.46, "iao_charge_in_the_clean_stack": -0.89}, {"atom": "O177", "bonds_angstrom": {"N286": 1.313, "Al174": 1.86}, "bond_angles_degrees": [132.3], "iao_charge": -0.46, "iao_charge_in_the_clean_stack": -0.92}, {"atom": "Al200", "bonds_angstrom": {"O162": 1.714, "O232": 1.736, "O278": 1.746, "O161": 1.812}, "bond_angles_degrees": [93.9, 94.2, 112.8, 112.9, 118.9, 120.0], "iao_charge": 1.37, "iao_charge_in_the_clean_stack": 1.29}, {"atom": "Al214", "bonds_angstrom": {"O156": 1.739, "O161": 1.755, "O246": 1.782, "N286": 1.873}, "bond_angles_degrees": [102.4, 104.0, 105.4, 106.5, 109.7, 126.2], "iao_charge": 1.3, "iao_charge_in_the_clean_stack": 1.34}], "new_bonds_angstrom": {"O155–Al228": 1.79, "O161–Al214": 1.75, "Al174–O177": 1.86, "Al174–O205": 1.93, "O177–N286": 1.31, "O206–N286": 1.3, "O212–Al228": 2.07, "Al214–O246": 1.78, "Al214–N286": 1.87, "O217–Al276": 1.92, "Al241–O270": 2.19, "Al255–O278": 1.86}, "broken_bonds_angstrom": {"O161–Al211": 2.82, "Al174–O206": 3.2, "O177–Al200": 3.96, "O177–Al214": 2.57, "O177–Al255": 2.98, "Al189–O246": 3.0, "Al195–O205": 2.9, "O206–Al214": 2.95, "Al220–O282": 2.7, "Al228–O278": 3.54, "O232–Al255": 2.73, "O237–Al240": 2.63, "O246–Al253": 2.37, "O267–Al275": 2.65}, "largest_move_of_a_host_atom_angstrom": {"within 5 Å": 1.66, "beyond": 0.75}, "hirshfeld_spins": {"N286": 0.51, "O206": 0.2, "O177": 0.18}, "hyperfine_couplings_MHz": [{"atom": "N286", "isotope": "N-14", "isotropic": 38.6, "principal_values": [1.0, 2.0, 112.8]}, {"atom": "O206", "isotope": "O-17", "isotropic": -28.4, "principal_values": [-99.3, 5.3, 8.9]}, {"atom": "O177", "isotope": "O-17", "isotropic": -21.4, "principal_values": [-87.0, 10.0, 12.8]}, {"atom": "Al214", "isotope": "Al-27", "isotropic": -29.0, "principal_values": [-30.1, -29.7, -27.1]}], "localised_orbitals": [{"eV": -0.54, "spin": "up", "filling": 1.0, "share_on_the_near_atoms": 0.97, "largest_shares": {"N286": 0.42, "O206": 0.23, "O177": 0.22}}, {"eV": 2.88, "spin": "down", "filling": 0.0, "share_on_the_near_atoms": 0.95, "largest_shares": {"N286": 0.48, "O206": 0.17, "O177": 0.16}}], "included_correction_for_periodic_images_eV": 1.5}, {"charge": "+3", "net_spin_moment_mu_B": 2, "atoms": [{"atom": "N286", "bonds_angstrom": {"O206": 1.215, "Al214": 1.992, "Ga142": 2.129}, "bond_angles_degrees": [118.5, 118.9, 121.2], "iao_charge": -0.14}, {"atom": "O206", "bonds_angstrom": {"N286": 1.215, "Al276": 2.08}, "bond_angles_degrees": [126.1], "iao_charge": -0.1, "iao_charge_in_the_clean_stack": -0.89}, {"atom": "Al174", "bonds_angstrom": {"O217": 1.753, "O177": 1.769, "O169": 1.769, "O207": 1.797}, "bond_angles_degrees": [95.1, 99.3, 102.7, 117.0, 121.3, 122.2], "iao_charge": 1.35, "iao_charge_in_the_clean_stack": 1.34}, {"atom": "O177", "bonds_angstrom": {"Al214": 1.704, "Al174": 1.769}, "bond_angles_degrees": [138.2], "iao_charge": -0.91, "iao_charge_in_the_clean_stack": -0.92}, {"atom": "Al200", "bonds_angstrom": {"O278": 1.685, "O162": 1.724, "O232": 1.81, "O161": 1.926}, "bond_angles_degrees": [81.4, 100.2, 104.4, 114.0, 129.7, 129.9], "iao_charge": 1.34, "iao_charge_in_the_clean_stack": 1.29}, {"atom": "Al255", "bonds_angstrom": {"O246": 1.744, "O175": 1.767, "O185": 1.795, "O232": 1.917}, "bond_angles_degrees": [83.2, 99.9, 102.2, 104.5, 109.8, 141.9], "iao_charge": 1.37, "iao_charge_in_the_clean_stack": 1.32}, {"atom": "Al203", "bonds_angstrom": {"O250": 1.779, "O268": 1.804, "O260": 1.815, "O237": 1.826}, "bond_angles_degrees": [84.5, 93.9, 108.0, 112.0, 126.7, 136.4], "iao_charge": 1.37, "iao_charge_in_the_clean_stack": 1.33}, {"atom": "O233", "bonds_angstrom": {"Al262": 1.757, "Al209": 1.813, "Al189": 1.91}, "bond_angles_degrees": [96.6, 97.9, 143.9], "iao_charge": -0.9, "iao_charge_in_the_clean_stack": -0.88}], "new_bonds_angstrom": {"Ga142–N286": 2.13, "O155–Al228": 1.86, "O161–Al214": 1.82, "Al174–O177": 1.77, "O181–Al209": 2.03, "O206–N286": 1.21, "O212–Al228": 2.04, "Al214–N286": 1.99, "O217–Al276": 1.82}, "broken_bonds_angstrom": {"Al174–O206": 2.93, "O177–Al200": 3.24, "O177–Al255": 2.79, "Al203–O233": 2.69, "O206–Al214": 2.82, "Al228–O278": 2.63, "O237–Al240": 2.6}, "largest_move_of_a_host_atom_angstrom": {"within 5 Å": 1.81, "beyond": 0.68}, "hirshfeld_spins": {"N286": 0.89, "O206": 0.72}, "hyperfine_couplings_MHz": [{"atom": "O206", "isotope": "O-17", "isotropic": -39.6, "principal_values": [-91.0, -57.9, 30.0]}, {"atom": "Ga142", "isotope": "Ga-69", "isotropic": -36.3, "principal_values": [-48.3, -48.0, -12.5]}, {"atom": "Al214", "isotope": "Al-27", "isotropic": 29.7, "principal_values": [24.2, 24.7, 40.1]}, {"atom": "N286", "isotope": "N-14", "isotropic": 15.6, "principal_values": [-12.3, 20.9, 38.2]}], "localised_orbitals": [{"eV": 0.91, "spin": "down", "filling": 0.0, "share_on_the_near_atoms": 0.95, "largest_shares": {"O206": 0.38, "N286": 0.33, "Ga142": 0.07}}, {"eV": 1.85, "spin": "down", "filling": 0.0, "share_on_the_near_atoms": 0.96, "largest_shares": {"N286": 0.51, "O206": 0.27}}], "included_correction_for_periodic_images_eV": 0.92}, {"charge": "+2", "net_spin_moment_mu_B": 1, "atoms": [{"atom": "N286", "bonds_angstrom": {"O206": 1.314, "Al214": 1.899, "Ga142": 1.999}, "bond_angles_degrees": [105.5, 120.7, 128.9], "iao_charge": -0.32}, {"atom": "O206", "bonds_angstrom": {"N286": 1.314, "Al276": 1.931, "Al174": 2.172}, "bond_angles_degrees": [95.5, 125.6, 130.9], "iao_charge": -0.35, "iao_charge_in_the_clean_stack": -0.89}, {"atom": "O177", "bonds_angstrom": {"Al214": 1.76, "Al174": 1.936, "Al255": 2.038}, "bond_angles_degrees": [114.2, 116.9, 126.8], "iao_charge": -0.86, "iao_charge_in_the_clean_stack": -0.92}, {"atom": "Al200", "bonds_angstrom": {"O278": 1.71, "O162": 1.723, "O232": 1.801, "O161": 1.995}, "bond_angles_degrees": [78.1, 95.0, 105.3, 112.4, 126.3, 143.5], "iao_charge": 1.34, "iao_charge_in_the_clean_stack": 1.29}, {"atom": "Al203", "bonds_angstrom": {"O250": 1.795, "O268": 1.808, "O260": 1.822, "O237": 1.834}, "bond_angles_degrees": [84.5, 92.7, 108.1, 110.1, 124.2, 141.7], "iao_charge": 1.37, "iao_charge_in_the_clean_stack": 1.33}, {"atom": "O233", "bonds_angstrom": {"Al262": 1.76, "Al209": 1.82, "Al189": 1.935}, "bond_angles_degrees": [94.3, 97.2, 140.4], "iao_charge": -0.9, "iao_charge_in_the_clean_stack": -0.88}, {"atom": "Al214", "bonds_angstrom": {"O156": 1.734, "O177": 1.76, "O161": 1.821, "N286": 1.899}, "bond_angles_degrees": [93.9, 97.3, 107.3, 109.7, 112.6, 129.1], "iao_charge": 1.28, "iao_charge_in_the_clean_stack": 1.34}, {"atom": "Al228", "bonds_angstrom": {"O171": 1.764, "O158": 1.839, "O155": 1.925, "O162": 1.947, "O212": 2.041}, "iao_charge": 1.31, "iao_charge_in_the_clean_stack": 1.34}], "new_bonds_angstrom": {"Ga142–N286": 2.0, "O155–Al228": 1.93, "O161–Al214": 1.82, "Al174–O177": 1.94, "O181–Al209": 2.13, "O206–N286": 1.31, "O212–Al228": 2.04, "Al214–N286": 1.9, "O217–Al276": 1.85}, "broken_bonds_angstrom": {"O177–Al200": 2.9, "Al203–O233": 2.53, "O206–Al214": 2.58, "Al228–O278": 2.34, "O237–Al240": 2.53}, "largest_move_of_a_host_atom_angstrom": {"within 5 Å": 1.35, "beyond": 0.57}, "hirshfeld_spins": {"N286": 0.52, "O206": 0.31}, "hyperfine_couplings_MHz": [{"atom": "O206", "isotope": "O-17", "isotropic": -37.4, "principal_values": [-152.0, 18.7, 21.2]}, {"atom": "N286", "isotope": "N-14", "isotropic": 25.8, "principal_values": [-6.2, -4.5, 88.1]}, {"atom": "Ga142", "isotope": "Ga-69", "isotropic": -67.4, "principal_values": [-72.6, -67.0, -62.7]}, {"atom": "Al276", "isotope": "Al-27", "isotropic": 4.0, "principal_values": [1.9, 2.1, 7.9]}], "localised_orbitals": [{"eV": 1.83, "spin": "down", "filling": 0.0, "share_on_the_near_atoms": 0.96, "largest_shares": {"N286": 0.49, "O206": 0.28}}], "included_correction_for_periodic_images_eV": 0.43}, {"charge": "+1", "net_spin_moment_mu_B": 0, "atoms": [{"atom": "N286", "bonds_angstrom": {"O206": 1.462, "Al214": 1.861, "Ga142": 1.991, "Al200": 2.017}, "bond_angles_degrees": [86.9, 99.9, 111.8, 115.0, 116.3, 120.7], "iao_charge": -0.58}, {"atom": "O177", "bonds_angstrom": {"Al214": 1.79, "Al255": 1.938, "Al174": 1.965}, "bond_angles_degrees": [113.0, 116.7, 127.2], "iao_charge": -0.86, "iao_charge_in_the_clean_stack": -0.92}, {"atom": "Al200", "bonds_angstrom": {"O278": 1.739, "O162": 1.75, "O232": 1.938, "N286": 2.017, "O161": 2.287}, "iao_charge": 1.29, "iao_charge_in_the_clean_stack": 1.29}, {"atom": "Al203", "bonds_angstrom": {"O268": 1.809, "O250": 1.812, "O260": 1.826, "O237": 1.839}, "bond_angles_degrees": [84.9, 91.8, 108.1, 108.7, 122.4, 145.1], "iao_charge": 1.36, "iao_charge_in_the_clean_stack": 1.33}, {"atom": "O233", "bonds_angstrom": {"Al262": 1.771, "Al209": 1.82, "Al189": 1.959}, "bond_angles_degrees": [92.3, 96.2, 139.2], "iao_charge": -0.89, "iao_charge_in_the_clean_stack": -0.88}, {"atom": "O206", "bonds_angstrom": {"N286": 1.462, "Al276": 1.882, "Al174": 1.955}, "bond_angles_degrees": [97.8, 124.7, 133.9], "iao_charge": -0.53, "iao_charge_in_the_clean_stack": -0.89}, {"atom": "Al214", "bonds_angstrom": {"O156": 1.733, "O177": 1.79, "O161": 1.818, "N286": 1.861}, "bond_angles_degrees": [90.5, 92.3, 107.6, 108.8, 120.7, 129.6], "iao_charge": 1.3, "iao_charge_in_the_clean_stack": 1.34}, {"atom": "O237", "bonds_angstrom": {"Al203": 1.839, "Al195": 1.872, "Al262": 1.948}, "bond_angles_degrees": [94.9, 101.4, 122.0], "iao_charge": -0.89, "iao_charge_in_the_clean_stack": -0.88}], "new_bonds_angstrom": {"Ga142–N286": 1.99, "O155–Al228": 2.01, "O161–Al214": 1.82, "Al174–O177": 1.96, "O181–Al209": 2.22, "Al200–N286": 2.02, "O206–N286": 1.46, "O212–Al228": 2.04, "Al214–N286": 1.86, "O217–Al276": 1.85}, "broken_bonds_angstrom": {"O177–Al200": 2.71, "Al203–O233": 2.44, "O206–Al214": 2.56, "O237–Al240": 2.49}, "largest_move_of_a_host_atom_angstrom": {"within 5 Å": 1.27, "beyond": 0.53}, "included_correction_for_periodic_images_eV": 0.1}, {"charge": "0", "net_spin_moment_mu_B": 1, "atoms": [{"atom": "N286", "bonds_angstrom": {"Ga142": 1.869, "Al214": 1.873, "Al200": 1.95}, "bond_angles_degrees": [91.3, 126.6, 133.2], "iao_charge": -0.69}], "new_bonds_angstrom": {"Ga142–N286": 1.87, "Al200–N286": 1.95, "Al214–N286": 1.87}, "largest_move_of_a_host_atom_angstrom": {"within 5 Å": 0.19, "beyond": 0.07}, "hirshfeld_spins": {"N286": 0.77}, "hyperfine_couplings_MHz": [{"atom": "Ga142", "isotope": "Ga-69", "isotropic": -118.5, "principal_values": [-124.1, -120.7, -110.6]}, {"atom": "N286", "isotope": "N-14", "isotropic": 29.1, "principal_values": [-11.1, -10.8, 109.2]}, {"atom": "Al214", "isotope": "Al-27", "isotropic": -29.5, "principal_values": [-31.6, -30.2, -26.9]}, {"atom": "Al200", "isotope": "Al-27", "isotropic": -26.5, "principal_values": [-27.5, -27.2, -24.7]}], "localised_orbitals": [{"eV": 2.88, "spin": "down", "filling": 0.0, "share_on_the_near_atoms": 0.94, "largest_shares": {"N286": 0.72}}], "included_correction_for_periodic_images_eV": 0.0}, {"charge": "−1", "net_spin_moment_mu_B": 0, "atoms": [{"atom": "N286", "bonds_angstrom": {"Ga142": 1.87, "Al276": 1.887, "Al214": 1.961, "Al200": 1.998}, "bond_angles_degrees": [84.8, 87.0, 108.3, 109.6, 132.6, 135.1], "iao_charge": -1.05}, {"atom": "O234", "bonds_angstrom": {"Al209": 1.747, "Al196": 1.818, "Al189": 1.834}, "bond_angles_degrees": [96.7, 118.9, 132.7], "iao_charge": -0.9, "iao_charge_in_the_clean_stack": -0.86}, {"atom": "Al276", "bonds_angstrom": {"O206": 1.792, "O154": 1.801, "O153": 1.819, "N286": 1.887}, "bond_angles_degrees": [87.2, 91.1, 104.9, 109.7, 119.6, 139.9], "iao_charge": 1.3, "iao_charge_in_the_clean_stack": 1.38}], "new_bonds_angstrom": {"Ga142–N286": 1.87, "Al200–N286": 2.0, "Al214–O238": 2.09, "Al214–N286": 1.96, "Al276–N286": 1.89}, "broken_bonds_angstrom": {"O234–Al276": 3.07}, "largest_move_of_a_host_atom_angstrom": {"within 5 Å": 1.08, "beyond": 0.38}, "localised_orbitals": [{"eV": -0.09, "spin": "both", "filling": 1.0, "share_on_the_near_atoms": 0.48, "largest_shares": {"N286": 0.27, "N128": 0.04}}], "included_correction_for_periodic_images_eV": 0.09, "near_atoms_angstrom": {"N286": [-0.42, -0.14, 0.1], "Al200": [1.15, 0.8, 0.91], "Ga142": [-0.43, 0.14, -1.75], "Al214": [0.14, -1.65, 1.22], "Al276": [-2.19, -0.51, 0.65], "O177": [1.19, -0.61, 2.19], "O161": [2.57, -0.04, -0.06], "O162": [1.33, 2.46, 0.0], "N128": [0.89, -1.08, -2.49], "O206": [-1.48, -1.29, 2.1], "O156": [1.02, -2.69, 0.01], "O278": [0.25, 1.95, 2.11], "N129": [-0.05, 1.95, -2.4], "Ga146": [2.61, -0.55, -1.82], "N124": [-2.23, -0.36, -2.4], "Ga141": [0.51, -2.84, -1.8], "O153": [-2.71, -2.12, -0.01], "Ga147": [1.72, 2.48, -1.8], "O154": [-3.51, 0.63, 0.21], "Al196": [-3.38, -3.51, 1.0], "O234": [-4.27, -2.3, 2.03], "Al189": [5.49, -1.66, 2.0], "Al209": [-4.12, -2.4, 3.77]}}], "higher_forms_with_the_passivant": {"charge +5": {"HSE06": [{"eV_higher": 0.34, "net_spin_moment_mu_B": 0, "new_bonds_angstrom": {"O153–N286": 1.25, "O155–Al228": 1.97, "O161–Al214": 1.82, "O169–Al209": 2.22, "Al174–O177": 1.79, "O181–Al209": 1.91, "Al200–O206": 2.18, "O206–N286": 1.23, "O212–Al228": 2.13, "Al214–O246": 1.9, "Al214–N286": 2.29, "O217–Al276": 1.73, "Al226–O260": 2.19}, "broken_bonds_angstrom": {"Ga138–O153": 2.82, "O153–Al196": 3.55, "O169–Al224": 2.53, "Al174–O206": 3.4, "O177–Al200": 2.56, "Al182–O239": 2.7, "Al189–O246": 3.06, "Al203–O233": 3.37, "O206–Al214": 3.02, "O206–Al276": 2.99, "Al209–O234": 2.91, "Al220–O282": 2.57, "O237–Al240": 2.82}}]}, "charge +1": {"r²SCAN": [{"eV_higher": 0.37, "net_spin_moment_mu_B": 0, "new_bonds_angstrom": {"Ga142–N286": 1.99, "O155–Al228": 2.11, "Al174–O177": 1.99, "O181–Al209": 2.13, "Al200–N286": 2.01, "O206–N286": 1.55, "Al214–O238": 1.9, "Al214–N286": 1.89, "O217–Al276": 1.88}, "broken_bonds_angstrom": {"O177–Al200": 2.74, "O238–Al279": 2.77}}, {"eV_higher": 0.61, "net_spin_moment_mu_B": 0, "new_bonds_angstrom": {"Ga142–N286": 2.22, "O155–Al228": 1.94, "O161–N286": 1.56, "Al174–O177": 2.1, "Al200–N286": 1.85, "O212–Al228": 1.99, "Al214–N286": 1.87, "O217–Al276": 1.99}, "broken_bonds_angstrom": {"O161–Al200": 2.57, "O177–Al200": 3.15}}, {"eV_higher": 1.07, "net_spin_moment_mu_B": 0, "new_bonds_angstrom": {"Ga142–N286": 1.87, "Al200–N286": 1.98, "Al214–O238": 2.05, "Al214–N286": 1.93}}, {"eV_higher": 1.12, "net_spin_moment_mu_B": 0, "new_bonds_angstrom": {"Ga142–N286": 1.89, "O155–Al228": 2.17, "Al178–O217": 2.06, "Al200–N286": 1.92, "O212–Al228": 2.11, "Al214–N286": 1.87}, "broken_bonds_angstrom": {"O177–Al200": 2.84}}, {"eV_higher": 1.42, "net_spin_moment_mu_B": 0, "new_bonds_angstrom": {"Ga142–N286": 1.91, "O155–Al228": 2.11, "O177–N286": 1.54, "Al214–O238": 1.87, "Al214–N286": 2.0, "Al276–N286": 1.91}, "broken_bonds_angstrom": {"O177–Al255": 3.43, "Al189–O246": 2.58, "O234–Al276": 2.85, "O238–Al279": 2.52}}]}, "charge 0": {"r²SCAN": [{"eV_higher": 0.62, "net_spin_moment_mu_B": 1, "new_bonds_angstrom": {"Ga142–N286": 1.91, "Al214–O238": 2.0, "Al214–N286": 2.01, "Al276–N286": 1.98}, "broken_bonds_angstrom": {"O234–Al276": 2.9}}]}, "charge −1": {"r²SCAN": [{"eV_higher": 0.65, "net_spin_moment_mu_B": 0, "new_bonds_angstrom": {"Ga142–N286": 1.82, "O155–Al228": 2.24, "Al174–O177": 2.18, "Al178–O217": 2.0, "Al200–N286": 1.84, "Al214–N286": 1.79}, "broken_bonds_angstrom": {"O177–Al200": 2.85}}, {"eV_higher": 0.75, "net_spin_moment_mu_B": 0, "new_bonds_angstrom": {"Ga142–N286": 1.8, "Al200–N286": 1.87, "Al214–N286": 1.78}}]}}, "charges_tried_and_not_held_with_the_passivant": {"r²SCAN": {"+5": "a hole lay in the stack's own filled states, wholly or in part"}}, "run_times": ["r²SCAN relaxation in our DFT code, 47 runs (284 to 285 atoms): 83 to 2,946 s each on 16 vCPUs (AMD EPYC, Intel Xeon, Intel Xeon 6975P-C).", "search of the defect's forms with the learned potential PET-MAD, 4 runs (284 to 285 atoms): 336 to 800 s each on 16 vCPUs (AMD EPYC).", "r²SCAN single point with a search for lower states in our DFT code, 8 runs (284 to 285 atoms): 141 to 814 s each on 16 vCPUs (AMD EPYC, Intel Xeon).", "r²SCAN rough single points on the proposed forms in our DFT code, 5 runs (284 to 285 atoms): 53 to 355 s each on 16 vCPUs (AMD EPYC, Intel Xeon).", "relaxations with a learned potential, and not DFT, 12 runs (284 to 285 atoms): 8 to 20 s each on one shared H100.", "HSE06 relaxation in our DFT code, 5 runs (284 to 285 atoms): 342 to 459 s each on 16 vCPUs (AMD EPYC, Intel Xeon).", "HSE06 single point with a search for lower states in our DFT code, 4 runs (285 atoms): 611 to 964 s each on 32 vCPUs (AMD EPYC).", "HSE06 relaxation in our DFT code, 3 runs (284 to 285 atoms): 519 to 894 s each on 32 vCPUs (AMD EPYC, Intel Xeon).", "HSE06 single point with a search for lower states in our DFT code, 3 runs (284 atoms): 35 to 58 s each on one H200.", "r²SCAN relaxation in our DFT code, 9 runs (285 atoms): 12 to 21 s each on one H100.", "r²SCAN single point with a search for lower states in our DFT code (285 atoms): 15 s on one H100.", "HSE06 relaxation in our DFT code, 8 runs (285 atoms): 16 to 59 s each on one H100.", "HSE06 single point with a search for lower states in our DFT code, 5 runs (285 atoms): 41 to 118 s each on one H100.", "HISS single point with a search for lower states in our DFT code, 3 runs (284 atoms): 52 to 85 s each on one H200.", "HISS single point with a search for lower states in our DFT code, 4 runs (285 atoms): 607 to 1,122 s each on 32 vCPUs (AMD EPYC).", "TASK single point with a search for lower states in our DFT code, 7 runs (284 to 285 atoms): 130 to 605 s each on 16 vCPUs (AMD EPYC, AMD EPYC 9755, Intel Xeon).", "HISS single point with a search for lower states in our DFT code, 4 runs (285 atoms): 57 to 123 s each on one H100.", "TASK single point with a search for lower states in our DFT code, 4 runs (285 atoms): 17 to 27 s each on one H100."]}